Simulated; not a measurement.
{"title": "Diffusion of Ir through Ti₃SiC₂, by Si vacancies", "series": ["Guests in Ti₃SiC₂, on the Si site", "Ir in conducting carbides, on a non-metal's site"], "method": "Plane-wave PAW DFT in our DFT code, in a neutral periodic cell of the ideal crystal, of fixed size, at 0 K, with no zero-point energy or spin–orbit coupling. The learned potential PET-OMat-S 1.0 proposed starting structures, and gives none of the values. r²SCAN relaxed them with quicker settings: a 2×2×2 k-mesh, a smearing of 0.2 eV, coarser grids, larger cores for a host's late metals, and plane waves that fade out around 390 eV. r²SCAN's energies are single points at those structures, on a 6×6×4 mesh (interpolated from a coarser one) with that cutoff at 570 eV and a search for lower electronic and magnetic states, and are extrapolated from a smearing of 0.1 eV to none. PBEsol, RPBE and optB86b-vdW gave single points on the coarse mesh, with spin only where r²SCAN has moments and with those structures stretched to each one's own lattice, and take r²SCAN's correction for the mesh.", "search": "The potential found 10 forms and tried 104 paths between them. r²SCAN then made 22 relaxations, screened the saddles that could matter by single points, and made 22 climbing-image elastic bands, from bent starts. No saddle's vibrations were calculated. The search allows one vacancy, within 6.1 Å of the guest, and at most one host atom on a wrong site, so it leaves out clusters of vacancies. This is diffusion through the perfect lattice, while in a real film grain boundaries are often much faster.", "definitions": "The migration barrier is the highest saddle of the lowest path found on which the guest can travel without end, over the defect's lowest form. The pair has to travel as a whole, so the vacancy must also get round the guest, or leave it and come back. A binding energy is positive where the two attract. The activation energies are the highest saddle over the lone guest on its site, with and without the cost of making the vacancy, and hold at low temperature while few guests are paired. But where a vacancy costs less than the binding energy, most guests on these sites are paired in equilibrium, so the one with equilibrium vacancies counts from the pair, and equals the migration barrier. Clusters aren't allowed for. A guest that prefers another sort of site has to pay that difference too. A removed host atom joins its own pure element (hexagonal close-packed Ti; diamond-cubic Si; diamond), so energies for different sites aren't for one equilibrium. A relaxation volume is by how much the defect would swell the crystal at a fixed shape (which the bulk modulus also assumes), and directions are on the conventional cell's three axes.", "known_errors": "Against measurements, the main method's activation energies with equilibrium vacancies, taken at a pure element's chemical potential or midway between the two and not at these records' narrower limits, were 51% off on average (2.25 eV, and at worst 101% too high, for Mo in MoSi₂) for 10 cases in TiC, ZrC, NbC, NiAl, MoSi₂, TiSi₂, CoSi₂ and TiN, and 9 were too high. That misses our mark for the values. The other functionals erred alike. The cell's size and the search's limits explain a part. The rest, which wasn't tested, is probably that real samples are off stoichiometry, and diffuse by clusters of defects or along boundaries. So diffusion in a real film may be many decades faster. The barrier wasn't checked apart from the other terms. In tests, a final mesh 1.6 times as dense moved 9 barriers by 0.01 eV on average (0.4% of their size, and 0.03 eV at most), and 21 vacancies' formation energies by 0.03 eV on average (1.4% of their size, and 0.13 eV at most). Cells of twice the size moved 14 barriers by 0.09 eV on average (3.0% of their size, and 0.39 eV at most), and 12 vacancies' formation energies by 0.07 eV on average (2.3% of their size, and 0.29 eV at most). VASP in our DFT code's place moved 7 barriers by 0.01 eV on average (0.3% of their size, and 0.02 eV at most), and 4 vacancies' formation energies by 0.01 eV on average (0.3% of their size, and 0.02 eV at most). The search can miss a lower path or form. Of 53 routes that a test searched again, twice as hard and with other potentials, 4 ended with a saddle or a resting form over 0.1 eV lower, and 2 with one that much higher, by up to 23% of the barrier. Binding energies are less sure in proportion. The denser mesh moved 7 of them by 0.03 eV on average (9% of their size, and 0.06 eV at most), and the larger cells moved 10 by 0.04 eV (10%, and 0.14 eV at most).", "doubts": ["Some of these results are doubtful; see the notes after them."], "host": {"name": "Ti₃SiC₂", "structure": "layered MAX phase", "space_group": "P6_3/mmc (194)", "r²SCAN lattice constants, Å": [3.067, 3.067, 17.681], "r²SCAN bulk modulus, GPa": 193, "supercell": "192 sites, at least 12.27 Å from their images", "formation energy, eV per atom": {"r²SCAN": -0.97, "PBEsol": -0.93, "RPBE": -0.86, "optB86b-vdW": -0.93}, "r²SCAN mean Bader charges, e": {"Ti": 1.63, "Si": -1.05, "C": -1.92}}, "values": {"migration barrier, eV": {"r²SCAN": 0.7, "PBEsol": 0.75, "RPBE": 0.68, "optB86b-vdW": 0.73}, "vacancy's formation energy, eV": {"against pure Si": {"r²SCAN": 2.04, "PBEsol": 2.48, "RPBE": 1.96, "optB86b-vdW": 2.3}}, "activation energy with equilibrium vacancies, eV": {"against pure Si": {"r²SCAN": 2.67, "PBEsol": 3.14, "RPBE": 2.6, "optB86b-vdW": 2.95}}, "binding energy of the lowest pair, eV": {"r²SCAN": 0.07, "PBEsol": 0.09, "RPBE": 0.04, "optB86b-vdW": 0.08}, "activation energy at a fixed concentration of vacancies, eV": {"r²SCAN": 0.63, "PBEsol": 0.66, "RPBE": 0.64, "optB86b-vdW": 0.65}, "r²SCAN binding energy of a pair 5.31 Å apart, partly with the quicker settings, eV": 0.01, "the path's highest hop that moves the guest": {"in which": "the guest moves 1.71 Å", "its top over the lowest pair, eV": {"r²SCAN": 0.52, "PBEsol": 0.34, "RPBE": 0.38, "optB86b-vdW": 0.28}}, "directions": "That barrier is for travel within the (0 0 1) plane or any equivalent. No way in all three dimensions was established. A vacancy that goes further than 6.1 Å from the guest wasn't tried, and might open more directions at that barrier.", "agreement": "r²SCAN, PBEsol, RPBE and optB86b-vdW put the migration barrier from 0.68 to 0.75 eV, a spread of 10% of r²SCAN's value."}, "rates": {"about": "Each is log₁₀ of a rate in s⁻¹, as ν exp(−E/kT) with that functional's energy. ν is 3.3 THz, the frequency in a sine-shaped well of the limiting hop's r²SCAN height, length and mass. That leaves out the entropy and the number of equivalent hops, which can add two or more decades, and an error of 0.1 eV is 0.75 decades at 400 °C.", "one pair's passages over the highest saddle": {"100 °C": {"r²SCAN": 3.1, "PBEsol": 2.3, "RPBE": 3.4, "optB86b-vdW": 2.7}, "400 °C": {"r²SCAN": 7.3, "PBEsol": 6.9, "RPBE": 7.4, "optB86b-vdW": 7.1}, "800 °C": {"r²SCAN": 9.2, "PBEsol": 9.0, "RPBE": 9.3, "optB86b-vdW": 9.1}}}, "the lowest form, in r²SCAN": {"form": "The guest is on a site of Si, 0.69 Å from its centre. Empty or shared sites: Si (3.2 Å from the guest), Si (3.7 Å from the guest). An atom of Si lies off the sites, 2.46 Å from the guest.", "guest's nearest atoms' distances, Å": {"Si": [2.46, 2.47, 2.49, 2.67], "Ti": [2.6, 2.6, 2.64, 2.64, 3.13, 3.13]}, "guest's Bader charge, e": -2.06, "guest's Bader volume, Å³": 23.3, "guest's moment, μB": 0.0, "relaxation volume, Å³": 6.1, "atoms around the guest (x y z from it, Å)": "Si -1.70 -1.78 0.00; Si 1.48 1.98 0.00; Si -1.55 1.94 0.00; Ti 1.46 0.22 2.14; Ti 1.46 0.22 -2.14; Ti -1.60 0.19 -2.10; Ti -1.60 0.19 2.10; Si 2.54 -0.82 0.00; Ti -0.06 -2.39 -2.02; Ti -0.06 -2.39 2.02; C -0.09 1.09 3.21; C -0.09 1.09 -3.21; Ti -0.07 2.82 2.05; Ti -0.07 2.82 -2.05"}, "the highest saddle, in r²SCAN": {"on a hop in which": "an atom of Si moves 2.87 Å", "guest's nearest atoms' distances, Å": {"Si": [2.39, 2.53, 2.57], "Ti": [2.62, 2.62, 2.66, 2.66]}, "guest's Bader charge, e": -1.98, "guest's Bader volume, Å³": 25.8, "guest's moment, μB": 0.0, "relaxation volume, Å³": 6.5, "atoms around the guest (x y z from it, Å)": "Si 1.47 1.89 0.00; Si 2.23 -1.19 0.00; Si -2.47 0.71 0.00; Ti -1.45 0.02 -2.18; Ti -1.44 0.02 2.18; Ti 1.57 0.04 -2.15; Ti 1.57 0.04 2.15; Ti 0.06 -2.60 -1.99; Ti 0.06 -2.60 1.99; Ti 0.06 2.63 -2.07; Ti 0.06 2.63 2.07; C 0.05 0.91 -3.25; C 0.05 0.91 3.25"}, "path": {"about": "Energies here are r²SCAN's with the quicker settings, over form A, which is the lowest with the final ones. These hops can be repeated without end, and each round advances the guest by 3.07 Å along [0 1 0] on average.", "forms": {"A": {"energy, eV": 0.0, "form": "The guest is on a site of Si, 0.69 Å from its centre. Empty or shared sites: Si (3.2 Å from the guest), Si (3.7 Å from the guest). An atom of Si lies off the sites, 2.46 Å from the guest."}, "B": {"energy, eV": 0.03, "form": "The guest is on a site of Si, 0.19 Å from its centre. Empty or shared sites: Si (3.2 Å from the guest), Si (3.2 Å from the guest). An atom of Si lies off the sites, 2.54 Å from the guest."}, "C": {"energy, eV": 0.19, "form": "The guest lies off the sites, 0.78 Å from the nearest. Empty sites: Si (0.8 Å from the guest), Si (3.3 Å from the guest)."}, "D": {"energy, eV": 0.17, "form": "The guest lies off the sites, 0.76 Å from the nearest. Empty or shared sites: Si (0.8 Å from the guest), Si (2.4 Å from the guest), Si (3.2 Å from the guest). An atom of Si (2.6 Å from the guest) lies off the sites, 2.57 Å from an atom of Si."}}, "hops": [{"from": "A", "to": "B", "in which": "an atom of Si moves 1.02 Å", "top, eV": 0.12}, {"from": "B", "to": "C", "in which": "an atom of Si moves 0.75 Å and the guest moves 0.68 Å", "top, eV": 0.26}, {"from": "C", "to": "D", "in which": "an atom of Si moves 2.87 Å", "top, eV": 0.7}, {"from": "D", "to": "D", "in which": "the guest moves 1.71 Å", "top, eV": 0.48}, {"from": "D", "to": "C", "in which": "an atom of Si moves 2.87 Å", "top, eV": 0.7}, {"from": "C", "to": "B", "in which": "an atom of Si moves 0.75 Å and the guest moves 0.68 Å", "top, eV": 0.26}, {"from": "B", "to": "A", "in which": "an atom of Si moves 0.76 Å", "top, eV": 0.08}]}, "notes_on_the_results": {"doubts": ["The host's atoms are arranged otherwise in the lowest pair than round the lone vacancy. The other methods take r²SCAN's choice for each, which may itself make their binding energies differ."]}, "run_times": ["r²SCAN relaxation of the perfect supercell, in our DFT code (192 atoms): 189 s on 16 vCPUs (AMD EPYC).", "r²SCAN single points at the full cutoff, on the fine mesh with a search for lower electronic states, and on the coarse mesh, in our DFT code, 8 runs (191 to 192 atoms): 68 to 131 s each on one H100.", "single points in PBEsol, RPBE, optB86b-vdW, in our DFT code, 4 runs (191 to 192 atoms): 15 to 89 s each on one H100.", "relaxations of a reference crystal or molecule in each functional, in our DFT code, 10 runs (1 to 12 atoms): 8 to 50 s each on 8 vCPUs (AMD EPYC, AMD EPYC 9755, Intel Xeon 6975P-C).", "a search for forms and paths with the learned potential PET-OMat-S 1.0, which only proposes structures (191 atoms): 2,238 s on 8 vCPUs (AMD EPYC).", "a stretch of the search for the lowest path, which is many r²SCAN relaxations and elastic bands, in our DFT code (191 atoms): 1,169 s on one H100.", "a search for single sites' forms with the learned potential PET-OMat-S 1.0, which only proposes structures, 2 runs (191 to 192 atoms): 128 to 1,335 s each on 4 vCPUs (AMD EPYC).", "r²SCAN relaxations of one site, in our DFT code, 2 runs (191 to 192 atoms): 210 to 1,042 s each on 8 vCPUs (AMD EPYC, AMD EPYC 9755)."]}